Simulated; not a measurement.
{"formula": "IrSbS", "space_group": "P2_13", "property": "barrier to an atom's migration", "of": {"atom": "S", "mechanism": "interstitial", "path": "the easiest"}, "method": {"name": "HSE06 in a supercell, on paths from nudged elastic bands in the learned potential PET-MAD", "program": "The DFT code, with UPET 0.3.1 and ASE 3.30 for the paths", "known_error": "In our tests on 21 barriers of charged defects in insulators, nearly all of them vacancies, HSE06 missed the measured one by 0.16 eV on average and was too low in 17, where r²SCAN missed by 0.13 eV; none of those defects was neutral."}, "notes": ["The barrier is the least energy, above the lowest form of one isolated interstitial, at which the hops that were found join into an endless path. The energy to make the interstitial, its binding to other defects, and zero-point motion are left out.", "The supercell has 48 atoms and repeats every 10.5 Å, with the crystal's lattice held. The supercell is neutral, but its interstitial may pass charge to the crystal's bands, and a real one may be charged. The lattice is r²SCAN's, and HSE06's own could give another barrier.", "The potential's own figures, the hops' lengths and the size corrections come from structures that the learned potential PET-MAD relaxed and DFT didn't. The potential was trained on r²SCAN.", "Each energy has its own size correction, for the strain between the defect and its periodic copies, which the potential finds in a cell of 192 atoms.", "HSE06 samples the supercell's whole zone with one special k-point.", "For such a defect a potential can be much farther from DFT than for a simple ion in a salt.", "The search follows a limited number of forms and hops, and can miss a lower path.", "Fixed settings of the search for hops, unless a run says otherwise: BFGS relaxes the defect's forms to 0.015 eV/Å or for 150 steps, whichever comes first. Each hop is first relaxed halfway along, in up to 5 of the roomiest ways past the atoms in between. Only hops that may bear on a barrier, and a few more, get a band, by one of those ways. Another way gets one only if its middle lies below that band's top, so a lower way can be missed. A band starts with 5 to 9 images between its ends, and has springs of 1 eV/Å² and the improved tangent. FIRE moves it to 0.3 eV/Å or for 25 steps, and then, with its top image climbing and looser limits for the others, to 0.04 eV/Å or for 80 steps. A band that passes a resting place is split there. A top image that hasn't settled is then moved on its own, by BFGS. A hop is given up if its ends relax to other places, if over 0.12 eV/Å is left on its top image, or if an atom jumps over 2.2 Å between images. In a larger cell BFGS relaxes each form and saddle to 0.01 eV/Å or for 110 steps, with a saddle kept from moving along its unstable mode, or along its band if none is found. It counts as lost there if its fastest atom's distance to one of its 4 nearest neighbours changes by over 0.3 Å. Any band still running 120 minutes into the search is stopped, and so is any relaxation at 180 minutes.", "Fixed settings of the denser bands in PET-MAD: up to 12 hops that still have no saddle, and may decide the easiest path or the barrier that was asked for, get such bands from two starts, and keep the lower. Those have 7 to 35 images between their ends, whatever number the run has set, and springs of 5 eV/Å². FIRE moves them whole for up to 250 steps, and only then do their top images climb, by BFGS. They are given up 220 minutes into the search, and in this potential the search's other two limits on time are 180 minutes longer than usual.", "Fixed settings of DFT's correction of a hop: it takes up to 10 quasi-Newton steps, which start from the potential's force constants and move no atom over 0.2 Å. They end once the next is predicted to change the energy by under 0.02 eV, or 0.06 after the last that is allowed, and that change is added. A saddle whose first forces reach 0.15 eV/Å (rms) is also tested by a step off it, if any step is left. HSE06 takes its own such steps after the semilocal functional's, from that one's geometry and force constants wherever it has settled the cell.", "The values leave out spin–orbit coupling.", "The remaining notes are on the crystal's structure and ground state.", "The gap in r²SCAN is typically 20 to 30% too narrow, by our tests.", "With spin–orbit coupling a gap in r²SCAN is usually too narrow, so it needn't be nearer the real one than the gap without."], "values": {"barrier_eV": 1.17, "hops_calculated_in_DFT": [{"between": "form A and form B", "atoms_move_by_Å": [1.34, 0.9, 0.78], "saddle_above_the_lowest_form_eV": 1.17}], "neighbours_of_the_atom_that_moves_farthest": {"at_the_limiting_saddle": "1 Ir at 2.28 Å, 2 Sb at 2.38 to 2.64 Å and 1 S at 2.00 Å", "nearest_other_atom_there": "S at 2.76 Å", "nearest_Ir_there_had_they_not_moved": "2.09 Å"}, "size_correction_in_the_barrier_eV": -0.01, "by_the_learned_potential_alone": {"barrier_eV": 0.83, "energies_along_the_limiting_hop_without_size_correction_eV": [0.0, 0.39, 0.84, 0.8, 0.66, 0.42, 0.28], "limiting_hop_bows_by_Å": 0.2}}, "structure": {"cell": {"a": 6.073}, "sites": [["Ir", "4a", 0.0119, 0.0119, 0.0119], ["Sb", "4a", 0.3779, 0.3779, 0.3779], ["S", "4a", 0.6164, 0.6164, 0.6164]], "relaxed_in": "r²SCAN", "starting_structure": "a calculated one from the Materials Project"}, "ground_state": {"method": "r²SCAN", "program": "dft", "energy_above_hull_meV_per_atom": 0, "magnetic_order": "none"}, "notes_on_the_results": {"notes": ["As the potential relaxes it, without DFT, the interstitial can rest in several forms. Form A is a pair of S atoms 1.95 Å apart, in place of one on a site of S. Form B, which is 0.21 eV higher, is a pair of S atoms 1.99 Å apart, in place of one on a site of S.", "The path also needs 1 other kind of hop, with a lower saddle, which this calculation left to the potential. The path that was followed crosses the crystal along ⟨111⟩. With other hops, which only the potential followed here and puts no higher than the limiting one, a path crosses the crystal in all three directions.", "For comparison, r²SCAN by the DFT code puts the limiting saddle 1.08 eV above the same form of the interstitial, with the same correction for the cell's size, where HSE06 has 1.17.", "The interstitial and the saddle were both started with a spin, and ended with none.", "On the interstitial as r²SCAN had relaxed it, HSE06 found forces of 0.09 eV/Å (rms), for which the change from relaxing, under 0.02 eV, was only estimated. On the saddle as r²SCAN had relaxed it, HSE06 found forces of 0.10 eV/Å (rms), and took 1 step, which moved atoms by up to 0.15 Å.", "Of 9 candidate hops, the potential has a finished band for 6. The search dropped 3 of the 9 beforehand, for lying over about 5 eV halfway or for sliding to another resting place. With no correction for the cell's size, it has the limiting hop's top at 0.84 eV. The lowest hops that this calculation left to the potential are one from form A to form B, of 1.20 Å, with its top at 0.40 eV; one from form A to form A, in which 2 atoms move together, by 1.66 and 1.13 Å, at 0.67 eV; one from form A to form B, of 1.55 Å, at 0.67 eV.", "HSE06's barrier was sought only for the easiest path. In the semilocal functional, the easiest path takes 1.08 eV, and joining hops into one network in all three directions takes 1.08 eV, by a calculation that rests partly on structures which only the potential relaxed.", "In the supercell the potential has 0.84 eV for the saddle that limits its own easiest path, and on the same structures, with no atom moved, a second potential, PET-OMat, has 0.65 eV."]}, "run_times": {"this_property": ["HSE06 single point, 4 runs: from 14 s (12 atoms, 3×3×3 k-mesh) to 2.9 min (49 atoms, 1 k-point, spin-polarised) on 16 vCPUs, summing to 6.8 min.", "r²SCAN single point, 7 runs: from 8 s (12 atoms, 3×3×3 k-mesh) to 46 s (49 atoms, 1 k-point, spin-polarised) on 4 vCPUs, summing to 4.0 min.", "The learned potential PET-MAD, relaxations and nudged elastic bands for an interstitial's hops, then single points of the smaller cell in PET-OMat (49 atoms, at least 6 paths, minima and saddles relaxed again with 193 atoms): 6.7 min on 16 vCPUs (AMD EPYC).", "The learned potential PET-MAD, finite-difference Hessian to precondition DFT's steps, 2 runs (49 atoms): 26 to 41 s each on 4 vCPUs (AMD EPYC).", "Together these used 3.9 vCPU-hours."]}}